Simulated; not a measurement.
{"formula": "Ti3VAl2", "space_group": "P-3m1", "property": "magnetic moments under pressure", "method": {"name": "r²SCAN, from cells of slightly less and more volume with the shape and atoms relaxed, at 0 K", "program": "dft", "known_error": "In our tests of r²SCAN on three strongly magnetic metals, the net moment's fall with pressure was within 12% of the measured one in two of them, but three times too small in YFe₂, and in 29 crystals whose d ln m/d ln V was 1 or more, another meta-GGA found no magnetic order in half, and typically differed by a factor of two in the rest."}, "notes": ["The remaining notes are on the crystal's structure and ground state.", "r²SCAN can give a metal moments that are too large, or that the real one lacks, and can choose the wrong order."], "caution": "The crystal's structure or ground state is in some doubt; see the notes after the results.", "structure": {"cell": {"a": 4.522, "c": 5.421}, "sites": [["Ti", "1a", 0, 0, 0], ["Ti", "2d", "1/3", "2/3", 0.2766], ["V", "1b", 0, 0, 0.5], ["Al", "2d", "1/3", "2/3", 0.7691]], "relaxed_in": "r²SCAN", "starting_structure": "a guess, made by putting other elements into another crystal's structure, and relaxing or resizing it with learned potentials"}, "values": {"log_moment_slope_with_log_volume": 2.88, "hydrostatic_bulk_modulus_GPa": 116}, "ground_state": {"method": "r²SCAN", "program": "dft", "energy_above_hull_meV_per_atom": 1, "magnetic_order": "antiferromagnetic", "kind_of_order_is_decided_in_this_method": false}, "notes_on_the_results": {"notes": ["With 2% less and more volume (steps of 0.02 in ln V), and the shape and atoms relaxed, in the same magnetic order, the pressure changes by +2.42 and −2.23 GPa, which is a bulk modulus of 116 GPa. Each 1% of volume changes a by 0.32% and c by 0.36%.", "The integral of the spin density's size, which is 0.63 μB per atom, changes by −5.79% when squeezed and by +5.74% when stretched, so d ln m/d ln V is 2.88.", "The remaining notes are on the crystal's structure and ground state.", "The magnetic order is undecided, since the lowest states are too close to rank with confidence.", "In its magnetic order, a distortion shifts atoms by up to 0.02 Å, which is averaged out in the structure that is given."]}, "run_times": {"this_property": ["r²SCAN relaxation in a fixed cell, 5 runs (24 atoms, 288 k-points, spin-polarised): from 45 s (2 steps) to 3.1 min (5 steps) on 16 vCPUs, summing to 9.6 min."]}}